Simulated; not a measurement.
{"formula": "C15H17NO5S2", "space_group": "P2_1", "property": "orbital make-up of the electronic states", "method": {"name": "r²SCAN+rVV10, with Löwdin's projections of the states", "program": "our DFT code", "known_error": "In our tests on 61 crystals, our DFT code and VASP agreed within 0.05 eV on a centre and 1 point on a share nine times in ten, but another choice of orbitals often changes a share by 10 to 60% of itself, and typically moves a centre by 0.1 eV, or by 0.3 for an early metal's d and 0.7 for a metal's p."}, "notes": ["Our DFT code projects the states on free atoms' orbitals, made orthogonal by Löwdin's method, and our own script averages over energy, so counts and shares are approximate.", "A shell's centre is the mean energy of the middle 80% of its filled states, over all its element's atoms, and its marks are the means around their 10% and 90% points. Its count includes its share of the bonds, so a formally empty shell has one too.", "Energies are from the valence-band top, and states are counted down to −12 eV. A shell may have gaps between its marks, so its centre is a mean and needn't be a level. Weight in a distant band can pull a mark far out, and the centre too.", "The shares of the highest filled and the lowest empty state are means over any states that are degenerate with them. Those within 0.3 eV can differ, since a flatter band nearby can outweigh that state.", "The rest of the states lies in shells that aren't named, such as most elements' outer s, or in no orbital, as between the atoms.", "The remaining notes are on the crystal's structure and ground state.", "In a crystal of molecules, the gap in r²SCAN+rVV10 was typically 35 to 45% narrower than by G₀W₀ in our tests."], "caution": "Some of these results are doubtful; see the notes after them.", "structure": {"cell": {"a": 10.103, "b": 5.089, "c": 15.186, "beta": 100.41}, "sites": [["C", "2a", 0.0015, 0, 0.4118], ["C", "2a", 0.1085, 0.5182, 0.107], ["C", "2a", 0.1305, 0.4478, 0.0231], ["C", "2a", 0.1714, 0.7418, 0.1492], ["C", "2a", 0.1677, 0.3899, 0.3698], ["C", "2a", 0.2165, 0.5984, 0.9801], ["C", "2a", 0.2432, 0.5409, 0.8937], ["C", "2a", 0.258, 0.8918, 0.1088], ["C", "2a", 0.2801, 0.8184, 0.0247], ["C", "2a", 0.3108, 0.8866, 0.5672], ["C", "2a", 0.3283, 0.6915, 0.855], ["C", "2a", 0.3464, 0.6236, 0.7625], ["C", "2a", 0.3957, 0.9144, 0.9033], ["C", "2a", 0.4316, 0.764, 0.629], ["C", "2a", 0.4383, 0.386, 0.388], ["H", "2a", 0.0069, 0.5869, 0.5237], ["H", "2a", 0.0431, 0.3997, 0.1404], ["H", "2a", 0.0858, 0.3773, 0.6122], ["H", "2a", 0.093, 0.884, 0.4188], ["H", "2a", 0.082, 0.2767, 0.9892], ["H", "2a", 0.154, 0.7995, 0.2148], ["H", "2a", 0.1715, 0.5957, 0.3503], ["H", "2a", 0.1941, 0.3686, 0.4426], ["H", "2a", 0.1942, 0.3753, 0.856], ["H", "2a", 0.2187, 0.8059, 0.5851], ["H", "2a", 0.3088, 0.0629, 0.1412], ["H", "2a", 0.3015, 0.229, 0.6294], ["H", "2a", 0.3151, 0.8332, 0.4981], ["H", "2a", 0.4317, 0.5541, 0.6137], ["H", "2a", 0.4284, 0.3574, 0.4579], ["H", "2a", 0.4308, 0.5952, 0.3712], ["H", "2a", 0.4577, 0.9508, 0.7592], ["O", "2a", 0.292, 0.4239, 0.7255], ["O", "2a", 0.3011, 0.944, 0.3487], ["O", "2a", 0.31, 0.1648, 0.5699], ["O", "2a", 0.3652, 0.9686, 0.9863], ["O", "2a", 0.4757, 0.0621, 0.878], ["N", "2a", 0.4202, 0.7907, 0.7227], ["S", "2a", 0.0043, 0.253, 0.3286], ["S", "2a", 0.2959, 0.2268, 0.3195]], "relaxed_in": "r²SCAN+rVV10", "starting_structure": "a measured one from the Crystallography Open Database"}, "values": {"filled_shells": {"C 2p": {"electrons_per_atom": 2.7, "centre_eV": -5.39, "lower_mark_eV": -9.5, "upper_mark_eV": -1.7}, "H 1s": {"electrons_per_atom": 0.6, "centre_eV": -5.89, "lower_mark_eV": -10.0, "upper_mark_eV": -2.9}, "O 2p": {"electrons_per_atom": 4.6, "centre_eV": -3.76, "lower_mark_eV": -7.9, "upper_mark_eV": -1.0}, "N 2p": {"electrons_per_atom": 3.7, "centre_eV": -5.61, "lower_mark_eV": -10.1, "upper_mark_eV": -1.0}, "S 3p": {"electrons_per_atom": 3.3, "centre_eV": -3.2, "lower_mark_eV": -6.9, "upper_mark_eV": -0.1}}, "shares_within_0.3_eV_of_the_valence_band_top_percent": {"S 3p": 62, "O 2p": 21, "C 2p": 7, "H 1s": 6, "N 2p": 1, "the rest": 4}, "shares_within_0.3_eV_of_the_conduction_band_bottom_percent": {"C 2p": 81, "O 2p": 12, "N 2p": 4, "the rest": 3}, "shares_of_the_highest_filled_state_percent": {"S 3p": 66, "O 2p": 19, "C 2p": 7, "H 1s": 5, "the rest": 3}, "shares_of_the_lowest_empty_state_percent": {"C 2p": 82, "O 2p": 10, "N 2p": 4, "the rest": 3}}, "ground_state": {"method": "r²SCAN+rVV10", "program": "our DFT code", "energy_above_hull_meV_per_atom": 208, "magnetic_order": "none"}, "notes_on_the_results": {"notes": ["What a shell has below the lowest energy that is counted, as in the 2s bands of N, O and F, is left out, so its count can be short. That limit may run through a band here, so the marks and centres of H 1s and N 2p may depend on it.", "The remaining notes are on the crystal's structure and ground state.", "Its volume ends 7% smaller than in the measured structure from which it began. The calculation leaves out thermal and zero-point expansion."]}, "run_times": {"this_property": ["Our DFT code, r²SCAN+rVV10 single point with density of states (80 atoms, 45 k-points, 264-point k-mesh for the density of states): 7.0 min on 16 vCPUs (Intel Xeon)."]}}